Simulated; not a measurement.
{"formula": "EuVO4", "space_group": "I4_1/amd", "property": "relaxed structure and ground state", "method": {"name": "PBEsol", "program": "dft", "in_general": "The crystal is relaxed with density functional theory in a plane-wave PAW code, using PBEsol, a GGA functional, with spin. DFT starts from a learned potential's guess (PET-MAD or PET-OMat) where that lies near the starting structure, and from the starting structure too where the guess goes far. A few collinear magnetic orders are tried wherever a moment survives, and the relaxation keeps the starting symmetry unless such an order lowers it. All this is at 0 K, for perfectly ordered crystals, without zero-point energy, spin–orbit coupling, a Hubbard U or long-range dispersion forces.", "caveats": ["PBEsol puts Eu's filled 4f levels too high, which narrows the gap of a compound of divalent Eu or closes it, and its volume can be 10% too small.", "The ground state's runs didn't search the filling of the open d or f shell, so a state of lower energy, perhaps with a gap, may have been missed."]}, "notes": ["PBEsol puts Eu's filled 4f levels too high, which narrows the gap of a compound of divalent Eu or closes it, and its volume can be 10% too small."], "caution": "Some of these results are doubtful; see the notes after them.", "values": {"volume_Å3_per_atom": 13.78, "density_g_per_cm3": 5.36, "formation_energy_eV_per_atom": -2.797, "band_gap_eV": 0.0, "magnetic_order": "ferromagnetic", "net_spin_moment_μB_per_formula_unit": 6.0, "largest_atomic_spin_moment_μB": 5.96}, "structure": {"origin_choice": 2, "cell": {"a": 7.233, "c": 6.322}, "sites": [["Eu", "4a", 0, 0.75, 0.125], ["V", "4b", 0, 0.25, 0.375], ["O", "16h", 0, 0.0678, 0.2031]], "relaxed_in": "PBEsol", "starting_structure": "a calculated one from the Materials Project", "before_relaxation": {"space_group": "I4_1/amd", "origin_choice": 2, "cell": {"a": 7.295, "c": 6.402}, "sites": [["Eu", "4a", 0, 0.75, 0.125], ["V", "4b", 0, 0.25, 0.375], ["O", "16h", 0, 0.0685, 0.2043]]}}, "notes_on_the_results": {"notes": ["Relaxed EuVO₄: space group I4_1/amd, 12 atoms in the primitive cell, 13.78 Å³ per atom, 5.36 g/cm³", "Neighbours: Eu has 8 O (4 at 2.35 and 4 at 2.46 Å) [distorted EuO₈ triangular dodecahedron]. V has 4 O at 1.71 Å [VO₄ tetrahedron, angles 101 to 114°]. O has 1 V at 1.71 Å and 2 Eu at 2.35 and 2.46 Å. The shortest Eu–V distance is 3.16 Å, Eu–Eu 3.95 Å and V–V 3.95 Å.", "Formation energy: −2.797 eV per atom, from bcc Eu (space group Im-3m, antiferromagnetic in PBEsol), bcc V (space group Im-3m) and O₂ molecules.", "A moment of about 6 μB marks Eu as trivalent, or nearly so. The real trivalent ion has no moment in its ground state, since its orbital moment, which is left out here, cancels its spin. Functionals also tend to put its one empty majority-spin 4f level too low, which can make a gap far too narrow.", "Magnetism: ferromagnetic, with a net moment of 6.00 μB per formula unit (μ₀M = 0.846 T). The moments within atomic spheres, whose radii are about 0.4 of each atom's shortest bond and so grow with it, are Eu 5.96, O −0.04 μB.", "This is the lowest state found from 22 collinear starts. On one structure close to the final one, rougher runs with fewer k-points give the states these energies in meV per Eu, by the share of Eu–Eu pairs that are opposed: parallel, 0; 1/4 at 3.95 Å and 3/4 at 5.96 Å, +20; half at 3.95 Å and half at 5.96 Å, +26; 3/4 at 3.95 Å and 1/4 at 5.96 Å, +37; all at 3.95 Å and all at 5.96 Å, +44. With each relaxed and with the full k-points, the best other state (1/4 at 3.95 Å and 1/4 at 5.96 Å) lies 14.2 meV per Eu higher.", "The starting symmetry leaves electrons in a partly filled degenerate level, so strains that split it were tried too, and led to this state.", "Spin–orbit coupling, which is left out here, splits an f shell's levels by itself, so the real crystal may have no such gain and no such distortion.", "Band gap (PBEsol): none, so it is a metal. The density of states at the Fermi level, averaged over about 0.1 eV, is 1.94 per eV per atom. Its spin polarisation is 100%, in favour of the majority spin. It is a half-metal: the minority spin has a gap of 3.17 eV, with the Fermi level 0.74 eV above the gap's lower edge."], "on_the_method": {"caveats": ["A moment of about 6 μB marks Eu as trivalent, or nearly so. The real trivalent ion has no moment in its ground state, since its orbital moment, which is left out here, cancels its spin. Functionals also tend to put its one empty majority-spin 4f level too low, which can make a gap far too narrow."]}}, "run_times": {"this_calculation": ["PBEsol single point, 15 runs (spin-polarised): from 6 s (12 atoms, 4×4×4 k-mesh, light settings) to 26 s (24 atoms, 54 k-points, light settings) on 4 vCPUs, summing to 3.4 min.", "PBEsol single point, 9 runs (spin-polarised): from 7 s (24 atoms, 64 k-points, light settings) to 61 s (48 atoms, 128 k-points) on 16 vCPUs, summing to 3.4 min.", "PBEsol relaxation (12 atoms, 6×6×6 k-mesh, spin-polarised, 7 steps): 78 s on 16 vCPUs (Intel Xeon).", "PBEsol single point, 7 runs (12 atoms, spin-polarised): from 5 s (4×4×4 k-mesh, light settings) to 67 s (8×8×8 k-mesh) on 4 vCPUs, summing to 2.4 min.", "PBEsol single point (48 atoms, 32 k-points, spin-polarised, light settings): 29 s on 16 vCPUs (Intel Xeon).", "PBEsol relaxation, 5 runs (spin-polarised): from 15 s (12 atoms, 500 k-points, 2 steps) to 35 s (48 atoms, 60 k-points, 6 steps) on 16 vCPUs, summing to 2.0 min.", "PBEsol single point with band energies, 2 runs (12 atoms, 500 k-points, spin-polarised): 13 s (bands at 12 k-points) and 18 s (bands at 228 k-points) on 16 vCPUs.", "Together these used 2.4 vCPU-hours."]}}